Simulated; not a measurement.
{"formula": "TlCrBrCl2", "space_group": "P4/mmm", "property": "optical response and colour of a metal", "method": {"name": "r²SCAN+U+rVV10 (U = 1 eV on Cr)", "program": "dft", "known_error": "In our tests on 21 metals, its reflectance near 633 nm missed the measured one by 4 percentage points in the median, but by 19 to 28 in copper, TiN and AuAl₂, and in an earlier test by 38 in VN."}, "notes": ["The spectrum is that of independent particles, without local fields or spin–orbit coupling. The free electrons' damping isn't calculated, but taken as 0.1 eV. The transitions between bands are smeared by 0.1 eV, and their lifetimes, which would smooth peaks and dips, are left out.", "A reflectance is a flat surface's at normal incidence, and the colour is that of its mirror reflection in daylight. They and ε are means over polarisations. The film is free-standing and has that mean ε, and the sunlight is AM1.5G. The sphere is far smaller than the wavelength, and a value for a range is a mean over photon energy. The dip is the lowest clear local minimum from 390 to 750 nm, and its place is only rough.", "These are the figures of the magnetic order that is given, and can change much with that order. The plasma energy and colour can be far off if the moments are false.", "The lowest plasmon is taken as the first energy at which ε₁ rises through zero with an ε₂ under 2, or under 5 if that zero is sharp. The strongest peak of energy loss can lie far higher.", "The remaining notes are on the crystal's structure and ground state.", "r²SCAN+U+rVV10 can choose the wrong magnetic order, or give one to a crystal that really has none."], "caution": "The crystal's structure or ground state is in some doubt; see the notes after the results.", "structure": {"cell": {"a": 4.888, "c": 5.286}, "sites": [["Tl", "1a", 0, 0, 0], ["Cr", "1d", 0.5, 0.5, 0.5], ["Br", "1c", 0.5, 0.5, 0], ["Cl", "2e", 0, 0.5, 0.5]], "relaxed_in": "r²SCAN+U+rVV10 (U = 1 eV on Cr)", "starting_structure": "a calculated one from the Alexandria database"}, "values": {"unscreened_plasma_energy_of_free_electrons_eV": 2.36, "polarisation_of_plasmon_and_onset": "none, as they are those of the mean ε", "lowest_plasmon_eV": 1.47, "interband_onset_eV": null, "width_of_clear_window_above_plasmon_eV": 2.62, "reflectance_percent": {"450 nm": 11, "550 nm": 7, "633 nm": 4, "650 nm": 4}, "permittivity_at_633_nm": {"ε1": 2.3, "ε2": 0.21}, "dip_in_reflectance": {"wavelength_nm": 700, "reflectance_percent": 2}, "interband_ε2": {"0.5 eV": 4.9, "0.75 eV": 4.1, "1 eV": 5.6, "1.25 eV": 1.8, "1.5 eV": 0.51, "2 eV": 0.13, "3 eV": 0.08, "5 eV": 3.1}, "colour_CIELAB": {"L*": 32, "a*": -4, "b*": -12, "C*": 12}, "sunlight_absorbed_by_an_opaque_piece_percent": 77, "daylight_through_a_10_nm_film_percent": 97, "width_of_hyperbolic_range_eV": 0.07, "absorption_of_a_small_sphere_in_water_um2_per_um3": {"400 to 700 nm": 0.8, "700 to 1350 nm": 18}, "mean_interband_ε2_from_800_to_2500_nm": 3.4}, "ground_state": {"method": "r²SCAN+U+rVV10", "program": "dft", "energy_above_hull_meV_per_atom": 23, "magnetic_order": "ferromagnetic"}, "notes_on_the_results": {"notes": ["The free electrons' plasma energy is 2.36 eV (2.3 across c and 2.4 along c). With the transitions between bands, the lowest plasmon lies at 1.47 eV, where the mean ε₁ rises through zero and ε₂, with the free electrons' part, is 0.74. By axis, the lowest plasmons are: 1.37 eV across c and 1.63 eV (a zero at 0.83 eV is too damped) along c.", "Up to 8 eV, the mean ε₂ of the transitions between bands has local peaks of 5.4 at 1.0 eV and 7.5 at 6.4 eV. It is already over 1 at 0.3 eV, the lowest energy that is looked at, so no onset is given. But it falls under 1 higher up. Counting only energies below 5 eV, it stays there longest from 1.36 eV, and that stretch ends at 4.10 eV. It stays under 1 from the plasmon up to 4.10 eV, which is a clear window of 2.62 eV.", "At 633 nm, depending on the polarisation, it reflects 5% across c and 2% along c, a contrast of 4 points by the unrounded values.", "Between 0.5 and 5 eV, a small sphere of it in water absorbs with its most prominent peak at 1.33 eV, where its cross-section for each volume is 35 μm² per μm³ and ε is −3.1 + 1.8i for the polarisation that absorbs most. The sphere's plasmon needs ε₁ near −3.5 and a small ε₂.", "From 1.48 eV to 1.55 eV the crystal is hyperbolic: ε₁ is negative for one polarisation and positive for another, and in both larger in size than ε₂. The loss matters least at 1.51 eV, where ε is 0.86 + 0.62i across c and −0.97 + 0.71i along c. Its lower end is set by the positive ε₁, and just beyond it ε is 0.63 + 0.70i across c. Its upper end is set by the negative ε₁, and just beyond it ε is −0.52 + 0.56i along c.", "The remaining notes are on the crystal's structure and ground state.", "The Cr ions lie on a symmetry axis and, by a rough count from the net moment, may have their d level partly filled, and no run started from a Jahn–Teller distortion that alternates from ion to ion. So r²SCAN+U+rVV10 could have missed a gap that needs such a distortion, or an order of the orbitals or charges.", "The crystal comes out as a metal with its U, which suits insulators: a U favours moments, and an order of charges or orbitals that would open a gap can be missed."]}, "run_times": {"this_property": ["r²SCAN+U+rVV10 single point with independent-particle optics (5 atoms, 686 k-points, 68 bands, k·p interpolation between the k-points, spin-polarised): 1.9 min on 4 vCPUs (Intel Xeon)."]}}